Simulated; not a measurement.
{"formula": "C8H9BrN2O4", "space_group": "P-1", "property": "effective masses", "method": {"name": "r²SCAN+rVV10 without spin–orbit coupling or phonons, as the bare bands' conductivity masses, averaged over each edge's carriers at 300 K", "program": "The DFT code and BoltzTraP2 26.3.1"}, "notes": ["A carrier's mass is the harmonic mean over directions.", "The distance to the next band is the least at one k-point, among the states within 0.1 eV of the edge.", "A density-of-states mass gives the effective density of states at 300 K, and can lie under the conductivity mass where a band isn't parabolic.", "Values are capped at 50 mₑ. A heavier mass is only rough, and the interpolation's noise can make it far too light.", "Coordinates of k are in the reciprocal axes of the conventional cell.", "The remaining notes are on the crystal's structure and ground state.", "In a crystal of molecules, the gap in r²SCAN+rVV10 was typically 35 to 45% narrower than by G₀W₀ in our tests."], "caution": "Some of these results are doubtful; see the notes after them.", "structure": {"cell": {"a": 7.32, "b": 7.493, "c": 9.236, "alpha": 98.13, "beta": 105.99, "gamma": 92.45}, "sites": [["C", "2i", 0.0107, 0.204, 0.0983], ["C", "2i", 0.0156, 0.3006, 0.8805], ["C", "2i", 0.0986, 0.2021, 0.6429], ["C", "2i", 0.1031, 0.3604, 0.766], ["C", "2i", 0.171, 0.7127, 0.1161], ["C", "2i", 0.1772, 0.7727, 0.9774], ["C", "2i", 0.3409, 0.7946, 0.9209], ["C", "2i", 0.4517, 0.8464, 0.7127], ["H", "2i", 0.0251, 0.4675, 0.715], ["H", "2i", 0.0471, 0.85, 0.4216], ["H", "2i", 0.0696, 0.1587, 0.2061], ["H", "2i", 0.1737, 0.0903, 0.6877], ["H", "2i", 0.2507, 0.4142, 0.8218], ["H", "2i", 0.2662, 0.2381, 0.0359], ["H", "2i", 0.3911, 0.8808, 0.5998], ["H", "2i", 0.4427, 0.0459, 0.2176], ["H", "2i", 0.4838, 0.2816, 0.2966], ["O", "2i", 0.2163, 0.4102, 0.5156], ["O", "2i", 0.2309, 0.1251, 0.4433], ["O", "2i", 0.2944, 0.8293, 0.777], ["O", "2i", 0.4945, 0.2195, 0.0064], ["N", "2i", 0.122, 0.2471, 0.0121], ["N", "2i", 0.1895, 0.2513, 0.5254], ["Br", "2i", 0.3717, 0.6495, 0.2697]], "relaxed_in": "r²SCAN+rVV10", "starting_structure": "a measured one from the Crystallography Open Database"}, "values": {"electron_mass_mₑ": 18, "electron_masses_by_direction_mₑ": {"at 10° from [110]": 8.9, "at 13° from [1−10]": 22, "at 6° from the normal to the ab plane": "over 50"}, "electron_density_of_states_mass_mₑ": 11, "effective_density_of_conduction_states_at_300_K_per_cm3": 9.6e+20, "conduction_bottom_at": "Γ", "distance_to_the_next_conduction_band_eV": 0.03, "hole_mass_mₑ": 28, "hole_masses_by_direction_mₑ": {"along b": 10, "at 9° from [101]": "over 50", "at 10° from [10−1]": "over 50"}, "hole_density_of_states_mass_mₑ": 15, "effective_density_of_valence_states_at_300_K_per_cm3": 1.4e+21, "valence_top_at": "zone-boundary point k = (0, 0, 0.5)", "distance_to_the_next_valence_band_eV": 0.21}, "ground_state": {"method": "r²SCAN+rVV10", "program": "dft", "energy_above_hull_meV_per_atom": 383, "magnetic_order": "none"}, "notes_on_the_results": {"notes": ["The conduction band comes within 0.02 eV of its bottom at the zone-boundary point k = (0, 0, 0.5) too.", "Electrons, whose edge lies at Γ: 8.88 mₑ at 10° from [110], 21.9 at 13° from [1−10] and 130 at 6° from the normal to the ab plane, with a harmonic mean of 18.0. Their band comes within 0.02 eV of that edge at the zone-boundary point k = (0, 0, 0.5), where the gap counts as direct. Their density-of-states mass, with all bands and valleys, is 11.3 mₑ. At the edge's own wavevector, the next band lies 0.19 eV higher. Among the states within 0.1 eV of the edge, that vertical distance falls to about 0.03 eV.", "Holes, whose edge lies at the zone-boundary point k = (0, 0, 0.5): 10.1 mₑ along b, 160 at 9° from [101] and 700 at 10° from [10−1], with a harmonic mean of 28.1. Their density-of-states mass, with all bands and valleys, is 14.9 mₑ. At the edge's own wavevector, the next band lies 0.41 eV lower. Among the states within 0.1 eV of the edge, that vertical distance falls to about 0.21 eV.", "HSE06 puts the valence top at Γ, so the holes' masses may differ from these."], "on_the_method": {"known_error": "We have no test on crystals of molecules or on bands as narrow as its electrons' and holes', whose masses depend strongly on the functional, and whose real carriers often hop as small polarons."}}, "run_times": {"this_property": ["r²SCAN+rVV10 single point with band energies, 4 runs (48 atoms, 24 k-points): from 17 s (bands at 61 k-points) to 31 s (bands at 320 k-points) on 16 vCPUs (AMD EPYC), summing to 97 s.", "BoltzTraP2, band interpolation and Boltzmann transport (48 atoms, 4 bands, 224 irreducible k-points): 3 s on 4 vCPUs (Intel Xeon).", "Together these used 26 vCPU-minutes."]}}